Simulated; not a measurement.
{"formula": "Cu2MnSnSe2S2", "space_group": "C2", "property": "refractive index and optical absorption", "method": {"name": "r²SCAN by independent particles, moved to HSE06's gap, without excitons, local fields, phonons or spin–orbit coupling", "program": "dft", "known_error": "We have no test on magnets, and in our tests on 54 other crystals with direct gaps over 1.2 eV, it missed the refractive index measured below the gap by 3% on average."}, "notes": ["HSE06 can hold up moments and open a false gap in a compound that is really a metal, as many with one d electron or a mixed valence are.", "The onsets share the error of HSE06's gap. In our tests on 44 magnetic insulators of 3d metals, HSE06 missed the measured gap, mostly an edge of absorption, by 0.7 eV on average, and was usually too wide.", "The remaining notes are on the crystal's structure and ground state.", "r²SCAN can choose the wrong magnetic order, or give one to a crystal that really has none."], "caution": "Some of these results are doubtful; see the notes after them.", "structure": {"cell": {"a": 12.428, "b": 5.614, "c": 5.63, "beta": 116.69}, "sites": [["Cu", "4c", 0.2503, 0, 0.2788], ["Mn", "2a", 0, 0.4815, 0], ["Sn", "2b", 0, 0.0066, 0.5], ["Se", "4c", 0.138, 0.746, 0.8919], ["S", "4c", 0.1333, 0.2512, 0.3821]], "relaxed_in": "r²SCAN", "starting_structure": "a calculated one from the Open Quantum Materials Database"}, "values": {"refractive_index_at_long_wavelengths": 2.93, "electronic_permittivity": 8.6, "refractive_index_at_589_nm": 3.32, "refractive_index_at_589_nm_by_polarisation": {"at 12° from c": 3.16, "along b": 3.29, "at 15° from a": 3.5}, "birefringence_at_long_wavelengths": 0.13, "birefringence_at_589_nm": 0.343, "abbe_number": null, "onset_of_direct_absorption_at_1_per_μm_eV": 1.13, "onset_above_band_gap_eV": 0.03, "onset_of_direct_absorption_at_10_per_μm_eV": 2.05, "direct_absorption_at_589_nm_per_μm": 13, "efficiency_of_an_ideal_solar_cell_0.5_μm_thick_by_direct_absorption_percent": 31.9}, "ground_state": {"method": "r²SCAN", "program": "dft", "energy_above_hull_meV_per_atom": 25, "magnetic_order": "antiferromagnetic"}, "notes_on_the_results": {"notes": ["Every transition is moved up by 0.75 eV, which makes the least direct gap 1.09 eV, as in HSE06. That is also its band gap.", "The transition across r²SCAN's least direct gap is weak: its Kane energy 2|p|²/m is 0.93 eV, as a mean over polarisations. The first transition at that point whose mean Kane energy is 1 eV or more lies 0.06 eV higher.", "The polarisations' onsets lie close together: their spread, from where one reaches 1 per μm to where all do, is 0.08 eV.", "Up to 8 eV, the mean ε₂, smoothed, has peaks of 4.7 at 2.3 eV, 7.6 at 3.3 eV and 7.2 at 5.1 eV.", "Light of 589 nm lies above the direct gap, so the index there is the real part of a complex one, which we haven't tested and which can change fast with the wavelength. The mean index doesn't rise from 656 nm to 486, where it is 3.14 and 2.77, so it has no Abbe number.", "Sunlight (AM1.5G) offers 44.3 mA/cm² above the band gap of 1.09 eV, of which a film 500 nm thick on a mirror, with no reflection at its front, absorbs 43.2. With only the radiative loss of a perfect absorber with that gap, a film's efficiency would be 31.9%. That is as uncertain as the absorption near the edge.", "The shift exceeds the gap that it corrects, so the strength of the absorption near the edge is uncertain. Where that absorption is strong, the index is uncertain too, even at long wavelengths. In a magnet one shift for all transitions is crude, and those within an ion's own shell, which colour many such crystals, are missing.", "The remaining notes are on the crystal's structure and ground state.", "Without a U, the gap in r²SCAN of a compound with moments on an open d shell can be several times too narrow."]}, "run_times": {"this_property": ["HSE06 single point with band energies (16 atoms, 25 k-points, bands at 4 k-points, spin-polarised): 87 s on 16 vCPUs (AMD EPYC).", "r²SCAN single point with independent-particle optics, 2 runs (16 atoms, 300 k-points, spin-polarised): 1.7 min (1 k-point for the optics, 30 empty bands) and 41 min (77 empty bands) on 16 vCPUs (AMD EPYC).", "Together these used 12 vCPU-hours."]}}